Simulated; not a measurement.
{"case": "H as an interstitial at the interface of Si₀.₅Ge₀.₅ on Si(001)", "method": "The results below are calculated by density functional theory, and not measured. Each follows the name of its functional. The learned potential PET-MAD relaxed 208 starting structures. From its lowest, the roomiest holes and displacements of the best, r²SCAN in our DFT code (PAW, 500 eV, Gaussian smearing of 0.1 eV) relaxed 27 to 0.02 eV/Å on a shifted 3×3 k-mesh, and gave the listed sites' values on 7×7. The cell keeps the clean superlattice's size. HSE06, also in our DFT code, ran on the whole cell at r²SCAN's structures. Its value is its difference from r²SCAN on 3×3, added to r²SCAN's. Taking that on 2×2 instead moves the energies and shifts that are given by up to 0.01 eV. Band edges are the bulk crystal's in the same functional, placed in the cell by the potential at its atoms. For the lower density, only each region's lowest site, and any undistorted rival of a distorted one, were relaxed again by r²SCAN in a wider cell, with spin where they had it and values on 4×4. The meshes leave a change of under about 0.03 eV between the densities unresolved. A site has spin only where a moment is given. Nothing has spin–orbit coupling.", "check_against_measurements": "Eight partition energies, of B, P and As between Si or Ge and SiGe and of Be and Zn at junctions on GaAs and InP, were compared with values worked out from measured concentrations, after scaling to the measured alloy where that differed. r²SCAN had the preferred side right in all eight and missed them by 0.05 eV (root mean square), and HSE06 by 0.07 eV, against 0.12 eV for guessing no preference. Arsenic was tested only against Ge, and the values on Si are means over two ordered alloys, of which that with 25% Ge gave P no preference. No measurement tested the segregation energies to the interface itself, the shifts, the offsets, any interstitial, any other dopant or host, or any other sort of junction.", "numerical_checks": "In 13 cases at such junctions, r²SCAN single points in VASP came within 0.02 eV of our DFT code's for one segregation energy each and any shift, and a finer k-mesh moved those by up to 0.02 eV. A longer search found no lower site for that energy. In eight more, with Li, Na, Cu, Br, Tl, Pb, Sc and Cd, r²SCAN in VASP came within 0.03 eV.", "limits": "This is one ordered interface at 0 K, with one dopant atom in each cell. It has no steps, dislocations, vacancies, clusters or second phases, which can dominate a real sample, and nothing tests whether so much of the dopant would dissolve.", "interface": "Calculated figures here are r²SCAN's, unless another method is named. The cell is a coherent (001) superlattice of 27 Å of Si and 28 Å of Si₀.₅Ge₀.₅, in the diamond structure, at r²SCAN's lattice constant of Si (a = 5.444 Å). The Si₀.₅Ge₀.₅ is compressed by 1.9% in the plane. The Si₀.₅Ge₀.₅ is an ordered stand-in for the random alloy, in which every atom has two Ge and two Si neighbours. The atoms and the period were relaxed in r²SCAN from the ideal lattice's sites. No intermixed or stepped interface was tried, and there are no dislocations.", "definitions": "The segregation energy is that of the cell with H on the lowest site found at the interface, less that with it on the lowest found in one side's interior, both as an interstitial. It is negative where the dopant prefers the interface, which reaches from about 2.7 Å under the boundary to 2.8 Å over it. The boundary is the height at which Si, below, meets Si₀.₅Ge₀.₅. The energies in sites count from that lowest site at the interface. Every cell is neutral and has one dopant, so in an interior too the dopants form a sheet. Its carriers can pass to the other side, 1 to 2 nm away, so that reference isn't a bulk crystal's at a set Fermi level. The shift is the rise that the dopant gives to the bands of Si₀.₅Ge₀.₅ against those of Si, from the electrostatic potential at each side's deep atoms, followed along its slope to the boundary. Only one of the cell's two interfaces is doped. An offset is the edge of Si₀.₅Ge₀.₅ less that of Si. H was also tried in place of Ge or Si, with DFT only where the potential put that near the lowest. Sites that replace different atoms are compared at the chemical potentials that the crystals Si and SiGe set.", "warnings": ["The alloy is one ordered arrangement. In r²SCAN two such alloys on Si departed from a steady trend with Ge by about 0.1 eV in the conduction offset and 0.06 eV in donors' energies, so smaller values needn't have a random alloy's sign."], "dopant_density_in_1e14_per_cm2": 1.69, "segregation_energy_eV": {"from the interior of Si": {"r2SCAN": 0.0, "HSE06": 0.0}, "from the interior of Si₀.₅Ge₀.₅": {"r2SCAN": -0.1, "HSE06": -0.1}}, "band_offset_shift_eV": {"r2SCAN": null, "HSE06": null}, "lowest_site_at_the_interface": {"relaxed_in": "r2SCAN", "place": "the interface", "sort": "as an interstitial", "height_over_the_boundary_A": -2.7, "neighbours": "2 Si at 1.61 Å"}, "partition_energy_eV": {"inside Si₀.₅Ge₀.₅ less inside Si": {"r2SCAN": 0.1, "HSE06": 0.1}}, "band_offsets_eV": {"r2SCAN": {"clean": {"valence": 0.33, "conduction": 0.1}}, "HSE06": {"clean": {"valence": 0.38, "conduction": 0.08}}}, "at_a_lower_density_in_r2SCAN": {"dopant_density_in_1e14_per_cm2": 0.84, "segregation_energy_eV": {"from the interior of Si": 0.01, "from the interior of Si₀.₅Ge₀.₅": -0.1}, "band_offset_shift_eV": null, "neighbours_at_the_interface": "2 Si at 1.62 Å"}, "sites": [{"relaxed_in": "r2SCAN", "place": "the interior of Si", "sort": "as an interstitial", "height_over_the_boundary_A": -13.6, "neighbours": "2 Si at 1.61 Å", "counts_as_the_interface": false, "energy_eV": {"r2SCAN": 0.0, "HSE06": 0.0}}, {"relaxed_in": "r2SCAN", "place": "the interface", "sort": "as an interstitial", "height_over_the_boundary_A": -2.7, "neighbours": "2 Si at 1.60 to 1.61 Å", "counts_as_the_interface": true, "energy_eV": {"r2SCAN": 0.02, "HSE06": 0.02}, "band_offset_shift_eV": {"r2SCAN": null, "HSE06": null}}, {"relaxed_in": "r2SCAN", "place": "the interface", "sort": "as an interstitial", "height_over_the_boundary_A": -2.7, "neighbours": "2 Si at 1.61 Å", "counts_as_the_interface": true, "energy_eV": {"r2SCAN": 0.0, "HSE06": 0.0}, "band_offset_shift_eV": {"r2SCAN": null, "HSE06": null}}, {"relaxed_in": "r2SCAN", "place": "the interface", "sort": "as an interstitial", "height_over_the_boundary_A": -1.3, "neighbours": "2 Si at 1.60 to 1.61 Å", "counts_as_the_interface": true, "energy_eV": {"r2SCAN": 0.03}, "band_offset_shift_eV": {"r2SCAN": null}}, {"relaxed_in": "r2SCAN", "place": "the interface", "sort": "as an interstitial", "height_over_the_boundary_A": -1.3, "neighbours": "2 Si at 1.61 Å", "counts_as_the_interface": true, "energy_eV": {"r2SCAN": 0.02}, "band_offset_shift_eV": {"r2SCAN": null}}, {"relaxed_in": "r2SCAN", "place": "the interior of Si₀.₅Ge₀.₅", "sort": "as an interstitial", "height_over_the_boundary_A": 12.7, "neighbours": "1 Si at 1.58 Å and 1 Ge at 1.67 Å", "counts_as_the_interface": false, "energy_eV": {"r2SCAN": 0.1}}, {"relaxed_in": "r2SCAN", "place": "the interior of Si₀.₅Ge₀.₅", "sort": "as an interstitial", "height_over_the_boundary_A": 14.0, "neighbours": "2 Si at 1.61 Å", "counts_as_the_interface": false, "energy_eV": {"r2SCAN": 0.1, "HSE06": 0.1}}], "change_in_an_electrons_potential_energy": {"about": "In r²SCAN, with the dopant on that lowest site: the median over the other atoms in slices of 4 Å, against the deep atoms of Si.", "height_over_the_boundary_A": [-26, -22, -18, -14, -10, -6, -2, 2, 6, 11, 14, 18, 22, 26], "eV": [0.02, 0.03, 0.03, 0.02, -0.02, -0.13, -0.2, -0.13, -0.06, -0.03, -0.02, -0.01, 0.01, 0.02]}, "why_null": ["For r²SCAN's shift, HSE06's shift, the lower density's shift and a shift in sites: the doped cell has a partly filled band or bent bands, so that the shift depends on where it's read."], "structures": {"about": "Cartesian positions in Å, both relaxed in r²SCAN. The doped one has the lowest site at the interface, and began from PET-MAD's relaxed structure. Atoms count from 1.", "cell": [[7.6995, 0.0, 0.0], [0.0, 7.6995, 0.0], [0.0, 0.0, 55.3415]], "boundary_z": 27.25, "clean": ["Si 0.008 -0.029 0.707", "Si 3.858 3.821 0.707", "Si 3.843 0.025 0.694", "Si -0.007 3.874 0.694", "Si 1.928 0.006 2.065", "Si 5.778 3.856 2.066", "Si 5.772 -0.008 2.053", "Si 1.922 3.841 2.052", "Si 1.918 1.927 3.427", "Si 5.767 5.777 3.427", "Si 1.932 5.771 3.414", "Si 5.782 1.921 3.414", "Si 3.852 1.925 4.776", "Si 0.003 5.775 4.775", "Si 3.846 5.772 4.788", "Si -0.003 1.922 4.788", "Si 0.001 -0.004 6.144", "Si 3.850 3.846 6.144", "Si 3.849 0.001 6.142", "Si -0.001 3.851 6.142", "Si 1.925 0.000 7.505", "Si 5.775 3.850 7.505", "Si 5.774 -0.003 7.503", "Si 1.924 3.847 7.503", "Si 1.923 1.924 8.866", "Si 5.773 5.774 8.866", "Si 1.926 5.773 8.864", "Si 5.775 1.923 8.864", "Si 3.850 1.924 10.226", "Si 0.000 5.773 10.226", "Si 3.849 5.773 10.227", "Si -0.001 1.924 10.227", "Si -0.001 -0.002 11.588", "Si 3.850 3.848 11.588", "Si 3.849 -0.001 11.588", "Si 0.000 3.849 11.588", "Si 1.924 -0.001 12.949", "Si 5.774 3.849 12.949", "Si 5.774 -0.001 12.949", "Si 1.925 3.848 12.949", "Si 1.925 1.923 14.311", "Si 5.774 5.773 14.311", "Si 1.924 5.774 14.310", "Si 5.774 1.924 14.310", "Si 3.849 1.923 15.672", "Si 0.000 5.773 15.672", "Si 3.849 5.774 15.672", "Si 0.000 1.924 15.672", "Si -0.001 -0.001 17.032", "Si 3.849 3.849 17.032", "Si 3.850 -0.002 17.034", "Si 0.000 3.848 17.034", "Si 1.923 -0.001 18.394", "Si 5.773 3.849 18.393", "Si 5.775 0.000 18.395", "Si 1.925 3.849 18.395", "Si 1.925 1.923 19.755", "Si 5.775 5.773 19.755", "Si 1.924 5.775 19.757", "Si 5.774 1.925 19.757", "Si 3.849 1.922 21.118", "Si -0.001 5.772 21.118", "Si 3.851 5.778 21.116", "Si 0.001 1.928 21.116", "Si -0.003 0.002 22.472", "Si 3.847 3.852 22.472", "Si 3.852 -0.001 22.485", "Si 0.003 3.849 22.485", "Si 1.917 -0.001 23.833", "Si 5.768 3.848 23.833", "Si 5.782 0.004 23.846", "Si 1.932 3.854 23.846", "Si 1.929 1.919 25.195", "Si 5.779 5.769 25.195", "Si 1.922 5.784 25.208", "Si 5.772 1.934 25.208", "Si 3.844 1.901 26.567", "Si -0.007 5.751 26.567", "Si 3.858 5.804 26.553", "Si 0.008 1.955 26.553", "Ge -0.032 0.011 27.934", "Ge 3.818 3.860 27.934", "Si 3.875 -0.005 27.949", "Si 0.025 3.845 27.950", "Ge 1.940 -0.030 29.343", "Ge 5.789 3.819 29.343", "Si 5.756 0.026 29.358", "Si 1.906 3.877 29.358", "Ge 1.954 1.942 30.748", "Ge 5.804 5.792 30.748", "Si 1.897 5.758 30.763", "Si 5.746 1.907 30.763", "Si 3.866 1.905 32.169", "Si 0.016 5.754 32.169", "Ge 3.832 5.799 32.154", "Ge -0.018 1.949 32.154", "Ge -0.024 -0.017 33.567", "Ge 3.826 3.833 33.566", "Si 3.870 0.018 33.569", "Si 0.020 3.867 33.569", "Ge 1.945 -0.023 34.973", "Ge 5.794 3.827 34.972", "Si 5.754 0.022 34.976", "Si 1.905 3.871 34.975", "Ge 1.948 1.946 36.379", "Ge 5.797 5.796 36.379", "Si 1.903 5.756 36.381", "Si 5.753 1.907 36.381", "Si 3.869 1.906 37.788", "Si 0.018 5.756 37.787", "Ge 3.828 5.797 37.785", "Ge -0.021 1.948 37.785", "Ge -0.023 -0.020 39.192", "Ge 3.827 3.830 39.192", "Si 3.869 0.020 39.192", "Si 0.019 3.870 39.192", "Ge 1.945 -0.021 40.598", "Ge 5.796 3.829 40.598", "Si 5.754 0.021 40.598", "Si 1.904 3.871 40.598", "Ge 1.945 1.948 42.004", "Ge 5.796 5.797 42.004", "Si 1.904 5.756 42.004", "Si 5.754 1.906 42.004", "Si 3.869 1.907 43.410", "Si 0.019 5.756 43.410", "Ge 3.827 5.797 43.410", "Ge -0.023 1.947 43.411", "Ge -0.022 -0.021 44.818", "Ge 3.828 3.829 44.817", "Si 3.868 0.021 44.815", "Si 0.018 3.871 44.815", "Ge 1.948 -0.020 46.224", "Ge 5.796 3.830 46.224", "Si 5.752 0.021 46.221", "Si 1.903 3.870 46.221", "Ge 1.945 1.949 47.629", "Ge 5.793 5.799 47.630", "Si 1.904 5.755 47.627", "Si 5.754 1.905 47.627", "Si 3.870 1.909 49.033", "Si 0.019 5.759 49.032", "Ge 3.825 5.792 49.036", "Ge -0.024 1.943 49.036", "Ge -0.018 -0.023 50.448", "Ge 3.832 3.826 50.448", "Si 3.865 0.022 50.433", "Si 0.016 3.872 50.433", "Ge 1.954 -0.016 51.854", "Ge 5.804 3.833 51.854", "Si 5.746 0.018 51.839", "Si 1.897 3.869 51.839", "Ge 1.939 1.957 53.259", "Ge 5.790 5.806 53.259", "Si 1.906 5.749 53.245", "Si 5.756 1.899 53.244", "Si 3.875 1.930 54.652", "Si 0.025 5.780 54.653", "Ge 3.818 5.765 54.668", "Ge -0.032 1.915 54.668"], "doped": ["Si -0.021 -0.039 0.681", "Si 3.828 3.811 0.681", "Si 3.813 0.015 0.667", "Si -0.036 3.864 0.667", "Si 1.899 -0.008 2.036", "Si 5.749 3.841 2.036", "Si 5.743 -0.023 2.023", "Si 1.893 3.826 2.023", "Si 1.888 1.911 3.395", "Si 5.738 5.760 3.395", "Si 1.903 5.754 3.381", "Si 5.753 1.904 3.382", "Si 3.823 1.904 4.741", "Si -0.026 5.753 4.740", "Si 3.817 5.751 4.753", "Si -0.032 1.901 4.754", "Si -0.027 -0.027 6.106", "Si 3.822 3.823 6.107", "Si 3.819 -0.021 6.104", "Si -0.030 3.829 6.105", "Si 1.896 -0.028 7.465", "Si 5.746 3.823 7.465", "Si 5.745 -0.030 7.462", "Si 1.896 3.820 7.464", "Si 1.895 1.895 8.823", "Si 5.745 5.745 8.823", "Si 1.897 5.744 8.822", "Si 5.747 1.893 8.819", "Si 3.823 1.890 10.178", "Si -0.029 5.740 10.181", "Si 3.821 5.740 10.182", "Si -0.030 1.889 10.180", "Si -0.029 -0.036 11.540", "Si 3.823 3.812 11.538", "Si 3.822 -0.035 11.540", "Si -0.030 3.813 11.538", "Si 1.896 -0.040 12.898", "Si 5.746 3.810 12.899", "Si 5.746 -0.039 12.901", "Si 1.897 3.805 12.892", "Si 1.896 1.884 14.257", "Si 5.746 5.733 14.257", "Si 1.897 5.728 14.247", "Si 5.746 1.885 14.260", "Si 3.820 1.882 15.618", "Si -0.023 5.725 15.610", "Si 3.816 5.726 15.610", "Si -0.027 1.882 15.618", "Si -0.021 -0.052 16.965", "Si 3.819 3.806 16.978", "Si 3.815 -0.052 16.967", "Si -0.026 3.806 16.980", "Si 1.896 -0.042 18.336", "Si 5.745 3.801 18.334", "Si 5.748 -0.069 18.305", "Si 1.897 3.808 18.342", "Si 1.897 1.881 19.701", "Si 5.746 5.728 19.696", "Si 1.896 5.737 19.703", "Si 5.747 1.849 19.655", "Si 3.843 1.855 21.035", "Si -0.030 5.742 21.064", "Si 3.823 5.747 21.062", "Si -0.049 1.863 21.035", "Si -0.045 -0.035 22.431", "Si 3.879 3.789 22.365", "Si 3.836 -0.039 22.443", "Si -0.087 3.790 22.380", "Si 1.888 0.023 23.775", "Si 5.737 3.842 23.816", "Si 5.753 0.004 23.816", "Si 1.903 3.514 23.555", "Si 1.899 1.875 25.197", "Si 5.747 5.782 25.169", "Si 1.889 6.120 25.448", "Si 5.743 1.937 25.188", "Si 3.826 1.941 26.557", "Si -0.095 5.818 26.624", "Si 3.886 5.874 26.613", "Si -0.032 1.996 26.542", "Ge -0.084 0.086 27.973", "Ge 3.787 3.895 27.938", "Si 3.868 0.068 27.986", "Si -0.005 3.880 27.953", "Ge 1.912 0.016 29.352", "Ge 5.760 3.868 29.354", "Si 5.724 0.106 29.415", "Si 1.875 3.918 29.363", "Ge 1.923 1.989 30.761", "Ge 5.773 5.843 30.763", "Si 1.866 5.800 30.768", "Si 5.716 1.980 30.806", "Si 3.828 1.959 32.190", "Si -0.012 5.799 32.177", "Ge 3.798 5.843 32.163", "Ge -0.041 2.003 32.177", "Ge -0.054 0.027 33.575", "Ge 3.789 3.884 33.584", "Si 3.837 0.062 33.577", "Si -0.006 3.919 33.586", "Ge 1.914 0.018 34.982", "Ge 5.763 3.869 34.981", "Si 5.722 0.061 34.980", "Si 1.872 3.918 34.994", "Ge 1.916 1.986 36.386", "Ge 5.765 5.836 36.385", "Si 1.872 5.800 36.394", "Si 5.721 1.944 36.385", "Si 3.838 1.939 37.791", "Si -0.015 5.791 37.794", "Ge 3.798 5.833 37.791", "Ge -0.054 1.980 37.788", "Ge -0.055 0.013 39.196", "Ge 3.797 3.862 39.194", "Si 3.839 0.054 39.196", "Si -0.013 3.902 39.193", "Ge 1.915 0.006 40.598", "Ge 5.765 3.855 40.598", "Si 5.722 0.048 40.600", "Si 1.873 3.897 40.597", "Ge 1.915 1.973 42.002", "Ge 5.765 5.822 42.002", "Si 1.873 5.780 42.001", "Si 5.723 1.931 42.003", "Si 3.838 1.926 43.406", "Si -0.011 5.776 43.405", "Ge 3.796 5.815 43.405", "Ge -0.053 1.966 43.406", "Ge -0.052 -0.003 44.811", "Ge 3.798 3.847 44.811", "Si 3.838 0.038 44.807", "Si -0.012 3.888 44.808", "Ge 1.917 -0.008 46.214", "Ge 5.767 3.842 46.214", "Si 5.722 0.032 46.211", "Si 1.872 3.882 46.212", "Ge 1.914 1.960 47.618", "Ge 5.764 5.810 47.618", "Si 1.874 5.765 47.616", "Si 5.724 1.915 47.615", "Si 3.840 1.914 49.019", "Si -0.010 5.764 49.019", "Ge 3.795 5.798 49.022", "Ge -0.054 1.948 49.021", "Ge -0.048 -0.019 50.432", "Ge 3.802 3.830 50.432", "Si 3.836 0.025 50.416", "Si -0.014 3.875 50.416", "Ge 1.925 -0.018 51.835", "Ge 5.774 3.832 51.835", "Si 5.716 0.016 51.820", "Si 1.866 3.866 51.820", "Ge 1.910 1.953 53.238", "Ge 5.760 5.803 53.238", "Si 1.877 5.745 53.223", "Si 5.726 1.895 53.223", "Si 3.846 1.922 54.629", "Si -0.004 5.772 54.629", "Ge 3.788 5.756 54.644", "Ge -0.061 1.906 54.644", "H 1.929 4.794 24.532"]}, "run_times": ["r²SCAN relaxation in our DFT code, 32 runs (160 to 321 atoms): 76 to 1,458 s each on 16 vCPUs (AMD EPYC, Intel Xeon).", "search of the dopant's sites with the learned potential PET-MAD (160 atoms): 472 s on 16 vCPUs (AMD EPYC).", "r²SCAN single point in our DFT code, 25 runs (160 to 161 atoms): 34 to 323 s each on 16 vCPUs (AMD EPYC).", "HSE06 single point in our DFT code, 5 runs (160 to 161 atoms): 177 to 202 s each on 32 vCPUs (AMD EPYC).", "HSE06 single point in our DFT code, 5 runs (160 to 161 atoms): 114 to 206 s each on 16 vCPUs (AMD EPYC).", "r²SCAN single point in our DFT code, 4 runs (320 to 321 atoms): 284 to 359 s each on 32 vCPUs (AMD EPYC).", "r²SCAN band edges of a bulk crystal in our DFT code, 4 runs (2 to 8 atoms): 4 to 14 s each on 16 vCPUs (AMD EPYC).", "HSE06 band edges of a bulk crystal in our DFT code, 2 runs (2 to 8 atoms): 6 to 22 s each on 16 vCPUs (AMD EPYC)."]}